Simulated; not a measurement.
{"formula": "PdPtAuIn", "space_group": "F-43m", "property": "plasma frequency and Fermi velocity", "method": {"name": "r²SCAN", "program": "The DFT code and BoltzTraP2 26.3.1", "known_error": "In our tests on 28 metals, its plasma frequencies missed the measured ones by 13% in the median and were mostly too high, most of all in the magnets Fe and FeSn, at 1.7 and 2.6 times the measured."}, "notes": ["BoltzTraP2 interpolated the bands from 120 irreducible k-points. The sums over the Fermi surface are at 300 K, without spin–orbit coupling. The plasma frequency is Drude's, unscreened. All electrons are taken to have one mean free path λ, which isn't calculated. Correlations that make electrons heavier are left out."], "caution": "The crystal's structure or ground state is in some doubt; see the notes after the results.", "structure": {"cell": {"a": 6.457}, "sites": [["Pd", "4a", 0, 0, 0], ["Pt", "4b", 0.5, 0.5, 0.5], ["Au", "4c", 0.25, 0.25, 0.25], ["In", "4d", 0.75, 0.75, 0.75]], "relaxed_in": "r²SCAN", "starting_structure": "a calculated one from the Alexandria database"}, "values": {"plasma_frequency_eV": 7.16, "rms_fermi_velocity_1e5_m_per_s": 9.51, "resistivity_times_mean_free_path_1e-16_ohm_m2": 9.29}, "ground_state": {"method": "r²SCAN", "program": "dft", "energy_above_hull_meV_per_atom": 51, "magnetic_order": "none"}, "notes_on_the_results": {"notes": ["On their own k-mesh, these sums have 0.36 states per eV and atom at the Fermi level.", "The remaining notes are on the crystal's structure and ground state.", "The crystal lies 51 meV per atom above another structure of this formula, one from Alexandria in space group Pmmm."]}, "run_times": {"this_property": ["r²SCAN single point with band energies, 3 runs (4 atoms, 9×9×9 k-mesh): from 9 s (bands at 47 k-points) to 19 s (bands at 320 k-points) on 4 vCPUs, summing to 44 s.", "BoltzTraP2, band interpolation and Boltzmann transport, 2 runs (4 atoms, 3 bands): 8 s (120 irreducible k-points) and 12 s (47 irreducible k-points) on 4 vCPUs (Intel Xeon).", "Together these used 4.3 vCPU-minutes."]}}